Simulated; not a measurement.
{"film": "amorphous SiO₂", "guest": "Sn", "method": "Plane-wave PAW DFT in our DFT code, at Γ, in fixed periodic cells with one added atom of the guest. Many starts were proposed by a learned potential, and r²SCAN found every structure here, with a cutoff of 330 eV, coarse grids and a held total spin. Energies are single points at those structures, with a free spin and the program's search for lower electronic states, in r²SCAN, r²SCAN+rVV10 and PBEsol at 570 eV, and in HSE06 and DD-PBE0 at 510 eV. (The cutoffs are smooth, and the program's warnings quote their upper ends, 10% higher.) Another method may prefer another site, spin or path than r²SCAN's. DD-PBE0 is PBE0 with 1/ε∞ of exact exchange, here 0.47. A full shell with a wide gap was tested for a magnetic state only in r²SCAN. There is no spin–orbit coupling, and no thermal or zero-point term. A cell's highest filled and lowest empty Kohn–Sham levels are given where they lie at the guest, shifted for its images, which can put them outside the gap.", "cells": "The film is modelled by 6 periodic cells, with no surface, which were chosen from 12 for a low energy, a wide gap and few dangling bonds. First the learned potential PET-MAD-S 1.6 quenched them from the melt at a median rate of about 80 K/ps, with springs to keep hot anions from pairing. r²SCAN, in an earlier build of our DFT code, then aged each by keeping whichever of over 100 local disturbances lowered it, and r²SCAN+rVV10 relaxed it to zero stress. This record uses 4 of them.", "check_against_measurements": "We found no measured energy of solution or charge level to check these against. Ten ions' bonds in silica, two silicate glasses and As₂Se₃ were a mean of 3.7% from those in X-ray absorption, and mostly too long, which missed our mark of 3%. The measured ions have compensating charges nearby, which these lack, and six are in a glass of another composition.", "known_errors": "Cells scatter by a median 0.14 eV, and in 10 trials another seed's first search moved the stablest energy by a mean of 0.15 eV (each about 6% of a typical one), and at worst by 0.65 eV. In cells four times as large, 9 energies at charge +1 moved by a mean of 0.02 eV (about 1%), 16 at +2 by 0.10 eV (2%), and 10 at higher charges by 0.25 eV (5%), and at worst by 0.53 eV. About a tenth of charged sites have a potential that is centred away from the guest, and can be further off. VASP's r²SCAN, at the same structures, differed from 21 energies of solution by a mean of 0.04 eV (1.5%). A search twice as hard found a site over 0.1 eV lower for 16 of 81 charges, and ended that much higher for 3. Real films have rarer and deeper sites, and other defects, than a few small cells do, and their density may differ.", "film_alone": {"atoms_in_a_cell": {"O": 72, "Si": 36}, "density_g_per_cm3": 2.24, "r²SCAN_permittivity_at_Γ_as_a_median_of_three_cells": {"static": 3.82, "optical": 2.14}, "gap_at_Γ_eV": {"r²SCAN": 6.39, "r²SCAN+rVV10": 6.27, "PBEsol": 5.66, "HSE06": 7.5, "DD-PBE0": 10.58}}, "definitions": "An energy of solution is that of moving one atom from its own crystal (white (β) Sn, relaxed in each semilocal method on a dense mesh), or from the vacuum, to the lowest site found in a cell. Any electrons go to or from the middle of that method's gap. A real contact sets another Fermi level, and each eV higher adds the charge × 1 eV, so a negative energy needn't mean that the metal dissolves. A charge is the whole cell's, and needn't be the guest's oxidation state. Its images are corrected by Kumagai and Oba's scheme. Charges from 0 to +3 were tried. A learned potential relaxed over 100 starts in a cell, in its voids and its bonds, and at each charge r²SCAN relaxed the lowest few and some others. In cell 4 r²SCAN also started from low sites found there for Sr. The guest replaces no atom, so a slow reaction with the film could end lower. A charge has values only if r²SCAN leaves no loose electron, hole or spin in the film in at least half of the cells, though the film's own bonds may take up or give a pair of electrons. A level under 0 or over the gap lies in a band. Two of the film's atoms count as bonded up to 0.33 Å over their covalent radii's sum, unless both are Si, Ge, B or P and they share two or more N, O or C neighbours. A bond is listed as broken or made only if their distance also changes by over 0.5 Å, and a metal's contacts with metals, Si or Ge aren't listed.", "stablest_charge_at_mid-gap": {"r²SCAN": "+1", "r²SCAN+rVV10": "+1", "PBEsol": "+1", "HSE06": "+1", "DD-PBE0": "+1"}, "its_mean_energy_of_solution_eV": {"from_its_crystal": {"r²SCAN": 2.1, "r²SCAN+rVV10": 1.93, "PBEsol": 2.31}, "from_the_free_atom": {"r²SCAN": -1.03, "r²SCAN+rVV10": -1.45, "PBEsol": -1.26, "HSE06": -1.07, "DD-PBE0": -1.36}}, "references'_moments_μB": {"the_free_atom": 2.0}, "mean_charge_levels_over_the_valence_edge_eV": {"r²SCAN": {"+2/+1": 2.46, "+1/0": 3.57}, "r²SCAN+rVV10": {"+2/+1": 2.48, "+1/0": 3.58}, "PBEsol": {"+2/+1": 2.41, "+1/0": 3.07}, "HSE06": {"+2/+1": 3.29, "+1/0": 4.41}, "DD-PBE0": {"+2/+1": 5.04, "+1/0": 6.41}}, "methods_agree_on": {"the_stablest_charge": true, "the_sign_from_its_crystal": true, "the_sign_from_the_free_atom": true}, "by_charge": {"0": {"mean_from_its_crystal_eV": {"r²SCAN": 2.48, "r²SCAN+rVV10": 2.38, "PBEsol": 2.55}, "mean_from_the_free_atom_eV": {"r²SCAN": -0.65, "r²SCAN+rVV10": -1.01, "PBEsol": -1.02, "HSE06": -0.41, "DD-PBE0": -0.25}, "r²SCAN_lowest_sites": {"cell 1": {"from_its_crystal_eV": 2.57, "film's_bonds_changed": {"broken": {"Si–O": 1}}, "neighbours_Å": "O 2.01, Si 2.66", "guest's_Bader_charge_e": 1.05, "cell's_moment_μB": 0, "highest_filled_level": {"over_the_film's_valence_edge_eV": 2.59, "share_on_the_guest": 0.37}, "lowest_empty_level": {"over_the_film's_valence_edge_eV": 5.0, "share_on_the_guest": 0.6}, "atoms_within_3.6_Å_of_the_guest_xyz": "O 1.09 1.68 0.21; Si -1.04 0.04 2.45; O 0.34 -0.69 3.01; O -0.96 2.22 -2.03; Si 0.82 2.99 1.09; O -2.30 -0.04 -2.42; O 2.93 -1.60 0.49; O 2.81 -0.43 -1.84; O -2.34 -0.95 2.28; O 1.23 1.30 -3.01"}, "cell 3": {"from_its_crystal_eV": 2.34, "film's_bonds_changed": {"broken": {"Si–O": 1}}, "neighbours_Å": "O 2.01, Si 2.69", "guest's_Bader_charge_e": 1.07, "cell's_moment_μB": 0, "highest_filled_level": {"over_the_film's_valence_edge_eV": 2.44, "share_on_the_guest": 0.39}, "lowest_empty_level": {"over_the_film's_valence_edge_eV": 4.58, "share_on_the_guest": 0.65}}, "cell 4": {"from_its_crystal_eV": 2.37, "film's_bonds_changed": {"broken": {"Si–O": 1}}, "neighbours_Å": "O 2.04, Si 2.62", "guest's_Bader_charge_e": 0.99, "cell's_moment_μB": 0, "highest_filled_level": {"over_the_film's_valence_edge_eV": 2.59, "share_on_the_guest": 0.4}, "lowest_empty_level": {"over_the_film's_valence_edge_eV": 5.0, "share_on_the_guest": 0.57}}}}, "+1": {"mean_from_its_crystal_eV": {"r²SCAN": 2.1, "r²SCAN+rVV10": 1.93, "PBEsol": 2.31}, "mean_from_the_free_atom_eV": {"r²SCAN": -1.03, "r²SCAN+rVV10": -1.45, "PBEsol": -1.26, "HSE06": -1.07, "DD-PBE0": -1.36}, "r²SCAN_lowest_sites": {"cell 1": {"from_its_crystal_eV": 2.16, "charge_correction_in_that_eV": 0.41, "film's_bonds_changed": "none", "neighbours_Å": "O 2.39", "guest's_Bader_charge_e": 0.89, "cell's_moment_μB": 1.0, "guest's_Hirshfeld_moment_μB": 0.74, "highest_filled_level": {"over_the_film's_valence_edge_eV": 2.7, "share_on_the_guest": 0.69}, "lowest_empty_level": {"over_the_film's_valence_edge_eV": 4.2, "share_on_the_guest": 0.6}, "atoms_within_3.6_Å_of_the_guest_xyz": "O 1.52 0.67 1.72; O -0.56 2.57 0.43; O 0.45 -3.07 -0.04; O -2.98 -0.32 -1.01; O -1.63 1.56 -2.38; O -1.65 -2.43 -1.48; O -0.50 -0.23 3.27; Si 1.08 0.06 3.21; O 1.41 2.82 -1.25; O 0.66 0.82 -3.36; Si -3.00 1.19 -1.58"}, "cell 2": {"charge_correction_in_that_eV": 0.42, "film's_bonds_changed": "none", "neighbours_Å": "O 2.38, O 2.51", "guest's_Bader_charge_e": 0.86, "cell's_moment_μB": 1.0, "guest's_Hirshfeld_moment_μB": 0.8, "highest_filled_level": {"over_the_film's_valence_edge_eV": 2.57, "share_on_the_guest": 0.76}, "lowest_empty_level": {"over_the_film's_valence_edge_eV": 4.36, "share_on_the_guest": 0.7}, "atoms_within_3.6_Å_of_the_guest_xyz": "O -1.33 -1.50 1.29; O 1.50 -0.23 2.00; O -1.95 -0.70 -1.89; O 2.11 0.71 -2.18; O -0.31 1.16 -2.98; O 3.25 0.52 0.28; Si 3.05 -0.55 1.47; O -0.68 -0.15 3.42; Si -1.93 -0.92 2.76; Si -2.06 -2.80 0.52; Si -1.37 -0.02 -3.28"}, "cell 3": {"from_its_crystal_eV": 2.08, "charge_correction_in_that_eV": 0.41, "film's_bonds_changed": "none", "neighbours_Å": "O 2.40, O 2.40", "guest's_Bader_charge_e": 0.86, "cell's_moment_μB": 1.0, "guest's_Hirshfeld_moment_μB": 0.79, "highest_filled_level": {"over_the_film's_valence_edge_eV": 2.41, "share_on_the_guest": 0.75}, "lowest_empty_level": {"over_the_film's_valence_edge_eV": 4.12, "share_on_the_guest": 0.63}}, "cell 4": {"from_its_crystal_eV": 2.12, "charge_correction_in_that_eV": 0.4, "film's_bonds_changed": "none", "neighbours_Å": "O 2.50, O 2.55", "guest's_Bader_charge_e": 0.88, "cell's_moment_μB": 1.0, "guest's_Hirshfeld_moment_μB": 0.8, "highest_filled_level": {"over_the_film's_valence_edge_eV": 2.47, "share_on_the_guest": 0.75}, "lowest_empty_level": {"over_the_film's_valence_edge_eV": 4.08, "share_on_the_guest": 0.62}, "atoms_within_3.6_Å_of_the_guest_xyz": "O -1.71 0.93 1.57; O 1.81 0.51 1.72; O -2.66 0.49 -0.69; Si -2.93 1.44 0.60; O 3.17 -1.01 0.21; Si 1.19 1.21 3.08; O -0.17 0.49 3.51"}}}, "+2": {"mean_from_its_crystal_eV": {"r²SCAN": 2.83, "r²SCAN+rVV10": 2.59, "PBEsol": 2.73}, "mean_from_the_free_atom_eV": {"r²SCAN": -0.3, "r²SCAN+rVV10": -0.8, "PBEsol": -0.84, "HSE06": -0.61, "DD-PBE0": -1.11}, "r²SCAN_lowest_sites": {"cell 1": {"from_its_crystal_eV": 2.88, "charge_correction_in_that_eV": 1.63, "film's_bonds_changed": "none", "neighbours_Å": "O 2.35, O 2.37, O 2.49", "guest's_Bader_charge_e": 1.57, "cell's_moment_μB": 0, "lowest_empty_level": {"over_the_film's_valence_edge_eV": 2.8, "share_on_the_guest": 0.58}, "atoms_within_3.6_Å_of_the_guest_xyz": "O -0.72 2.03 0.94; O 1.22 1.95 -0.57; O 1.50 0.17 1.98; O -1.64 1.03 -1.84; O 0.54 0.17 -2.71; Si 0.43 3.09 0.35; O -2.98 -0.86 -0.53; O 2.75 0.08 -1.56; Si 2.83 1.56 -0.89; Si -3.10 0.63 -1.13; Si -0.66 1.15 -3.18; Si 2.00 -0.53 -2.89; O -0.58 -0.82 3.41; O -3.20 1.54 0.21; Si -2.35 2.41 1.26"}, "cell 2": {"charge_correction_in_that_eV": 1.6, "film's_bonds_changed": {"broken": {"Si–O": 1}, "made": {"Si–O": 1}}, "neighbours_Å": "O 2.01, O 2.49", "guest's_Bader_charge_e": 1.55, "cell's_moment_μB": 0, "lowest_empty_level": {"over_the_film's_valence_edge_eV": 3.47, "share_on_the_guest": 0.56}, "atoms_within_3.6_Å_of_the_guest_xyz": "O 0.61 -1.39 1.32; O 0.54 -1.82 -1.61; O 2.34 -0.05 -1.33; O 0.33 2.59 0.90; O -2.16 -2.03 -0.02; Si 1.53 -0.85 -2.53; O 2.01 1.11 2.21; O -2.71 0.29 1.74; O 0.52 0.11 -3.28; Si 0.35 -1.92 2.79; O -3.43 0.07 -0.78; Si 1.01 2.39 2.39"}, "cell 3": {"from_its_crystal_eV": 2.89, "charge_correction_in_that_eV": 1.61, "film's_bonds_changed": "none", "neighbours_Å": "O 2.35, O 2.39, O 2.50", "guest's_Bader_charge_e": 1.58, "cell's_moment_μB": 0, "lowest_empty_level": {"over_the_film's_valence_edge_eV": 3.05, "share_on_the_guest": 0.57}}, "cell 4": {"from_its_crystal_eV": 2.83, "charge_correction_in_that_eV": 1.6, "film's_bonds_changed": "none", "neighbours_Å": "O 2.29, O 2.37, O 2.54", "guest's_Bader_charge_e": 1.58, "cell's_moment_μB": 0, "lowest_empty_level": {"over_the_film's_valence_edge_eV": 2.82, "share_on_the_guest": 0.57}, "atoms_within_3.6_Å_of_the_guest_xyz": "O -0.52 -0.95 2.02; O -1.93 -0.93 -1.02; O -1.21 1.80 1.32; O -1.12 1.13 -2.22; O 1.21 2.64 1.02; O 3.11 0.13 0.13; O 1.49 1.53 -2.30; Si 0.09 2.40 2.14; O 2.19 -2.02 1.21; O 0.65 1.13 3.02; Si -2.31 -0.01 -2.37; Si 0.06 2.23 -2.62; O 0.58 -3.37 -0.44; Si 0.02 -0.27 3.48; Si -1.21 -2.48 2.20; O -2.21 -2.64 0.98; O -3.41 1.10 0.29"}}}}, "charges_with_no_value": {"+3": "In r²SCAN a hole lies in the film, or in a new bond between its anions, in most or all of the cells."}, "run_times": ["the guest's starting places, by geometry alone, 4 runs: 12 to 14 s each on 4 vCPUs (AMD EPYC).", "relaxations with a learned potential, and not DFT, 32 runs (109 atoms): 3 to 36 s each on one shared H100.", "relaxations at each charge, in r²SCAN at the searches' cutoff, in our DFT code, 4 runs (109 atoms): 1,665 to 2,351 s each on 8 vCPUs (AMD EPYC).", "single points in r²SCAN, then r²SCAN+rVV10, then PBEsol, with the search for lower states, in our DFT code, 16 runs (108 to 109 atoms): 39 to 221 s each on 8 vCPUs (AMD EPYC).", "single points in HSE06, then DD-PBE0, with the search for lower states, in our DFT code, 13 runs (108 to 109 atoms): 13 to 33 s each on one H200.", "relaxations of the film with the guest taken out, in r²SCAN at the searches' cutoff, in our DFT code, 4 runs (108 atoms): 152 to 164 s each on 4 vCPUs (AMD EPYC).", "single points in HSE06, then DD-PBE0, with the search for lower states, in our DFT code, 3 runs (109 atoms): 15 to 25 s each on one H100.", "relaxations at each charge, in r²SCAN at the searches' cutoff, in our DFT code, 3 runs (109 atoms): 67 to 211 s each on 4 vCPUs (AMD EPYC 9755).", "the free atom in r²SCAN, in our DFT code (1 atoms): 185 s on 8 vCPUs (AMD EPYC).", "the free atom in r²SCAN+rVV10, in our DFT code (1 atoms): 380 s on 8 vCPUs (AMD EPYC).", "the free atom in PBEsol, in our DFT code (1 atoms): 100 s on 8 vCPUs (AMD EPYC).", "the free atom in HSE06, in our DFT code (1 atoms): 107 s on 8 vCPUs (AMD EPYC).", "the free atom in DD-PBE0, in our DFT code (1 atoms): 103 s on 8 vCPUs (AMD EPYC).", "the guest's own crystal, relaxed in r²SCAN, in our DFT code (4 atoms): 27 s on 8 vCPUs (AMD EPYC).", "the guest's own crystal, relaxed in r²SCAN+rVV10, in our DFT code (4 atoms): 42 s on 8 vCPUs (AMD EPYC).", "the guest's own crystal, relaxed in PBEsol, in our DFT code (4 atoms): 17 s on 8 vCPUs (AMD EPYC)."]}